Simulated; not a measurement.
{"formula": "Zr6PdIn", "space_group": "I4/mmm", "property": "relaxed structure and formation energy", "method": {"name": "r²SCAN", "program": "dft", "known_error": "On alloys and other crystals with few anions or none in our tests, it missed measured formation enthalpies by 0.05 eV per atom and volumes by 1.5% on average. Its competing phases and elements may have used any of our builds. Put on one zero, their energies agreed within 0.13 meV per atom in nine of ten, but about one magnetic run in fifty ended in another state."}, "notes": ["A learned potential took the relaxation's first steps, and DFT finished it. No distortion of lower symmetry was looked for, except any that an order of spins or orbitals brings, so the crystal may be unstable against one.", "The hull is built from a list of measured and predicted phases of these elements, in the same method. Most of those were relaxed by a learned potential and then loosely by DFT, which in a few left the potential's cell as it was.", "In our tests the cohesive energies of 22 transition metals missed by 0.4 eV per atom on average, and a compound carries its elements' errors in proportion.", "The states at the Fermi level are averaged over about 0.1 eV.", "A label such as Zr1 counts that element's sites, in the structure's order.", "The formation energy is relative to ω-Zr (lower in r²SCAN than its usual form), fcc Pd (ferromagnetic in r²SCAN, unlike the real metal; the moments lower that metal by about 10 meV per Pd atom) and tetragonal In.", "Our list of phases has no other structure of this formula, so none was compared."], "values": {"formation_energy_eV_per_atom": -0.246, "energy_above_hull_meV_per_atom": 86, "cohesive_energy_eV_per_atom": 5.33, "band_gap_eV": 0.0, "states_at_fermi_level_per_eV_per_atom": 0.73, "unenhanced_sommerfeld_coefficient_mJ_per_K2_per_mol_of_atoms": 1.72, "density_g_per_cm3": 7.31, "volume_Å3_per_atom": 21.83, "magnetic_order": "none", "dimensions_of_bonding": 3, "is_polar": false, "nearest_neighbours_Å": {"Zr–In": 3.05, "Zr–Pd": 3.05, "Zr–Zr": 3.17}, "neighbours": {"Zr1": "12 Zr (4 at 3.17, 4 at 3.18 and 4 at 3.19 Å) [cuboctahedron]", "Zr2": "2 Pd at 3.05 Å, 2 In at 3.05 Å and 8 Zr (4 at 3.17, 2 at 3.18 and 2 at 3.19 Å) [cuboctahedron]", "Pd": "8 Zr at 3.05 Å and 4 In at 3.17 Å [cuboctahedron]", "In": "8 Zr at 3.05 Å and 4 Pd at 3.17 Å [cuboctahedron]"}, "lowest_mixture_of_other_formulas": [{"formula": "Zr3In", "space_group": "Pm-3m", "share_of_atoms": 0.5, "formation_energy_eV_per_atom": -0.298, "structure_is_from": "the Materials Project"}, {"formula": "Zr2Pd", "space_group": "I4/mmm", "share_of_atoms": 0.375, "formation_energy_eV_per_atom": -0.49, "structure_is_from": "the Materials Project"}, {"formula": "Zr", "share_of_atoms": 0.125}], "energy_above_that_mixture_meV_per_atom": 86}, "structure": {"cell": {"a": 4.484, "c": 17.369}, "sites": [["Zr", "4e", 0, 0, 0.2496], ["Zr", "8g", 0, 0.5, 0.1195], ["Pd", "2a", 0, 0, 0], ["In", "2b", 0, 0, 0.5]], "relaxed_in": "r²SCAN", "before_relaxation": {"source": "a calculated one from the Alexandria database", "space_group": "I4/mmm", "cell": {"a": 4.488, "c": 17.416}, "sites": [["Zr", "4e", 0, 0, 0.2496], ["Zr", "8g", 0, 0.5, 0.1204], ["Pd", "2a", 0, 0, 0], ["In", "2b", 0, 0, 0.5]]}}, "notes_on_the_results": {"notes": ["No lower state came from starting with parallel or opposed spins."]}, "run_times": {"relaxation_and_ground_state": ["The learned potential PET-MAD, first guess at the structure, which DFT may not use (8 atoms): 12 s on 4 vCPUs (AMD EPYC).", "r²SCAN single point, 11 runs: from 4 s (8 atoms, 243 k-points, light settings) to 57 s (8 atoms, 243 k-points, spin-polarised, light settings) on 4 vCPUs, summing to 4.0 min.", "r²SCAN single point (16 atoms, 100 k-points, spin-polarised, light settings): 18 s on 16 vCPUs (Intel Xeon).", "r²SCAN relaxation (8 atoms, 243 k-points, 4 steps): 7 s on 4 vCPUs (AMD EPYC).", "r²SCAN single point with band energies (8 atoms, 243 k-points, bands at 127 k-points): 45 s on 4 vCPUs (Intel Xeon).", "Together these used 25 vCPU-minutes."]}}